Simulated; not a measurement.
{"formula": "NbO2", "space_group": "I4_1/a", "property": "core-level shift in X-ray photoemission", "of": {"line": "O 1s", "reference": "IrO₂, in space group 136"}, "method": {"name": "r²SCAN without spin–orbit coupling, with a core electron taken out of one atom in a supercell of 144 atoms, and the valence electrons relaxed (ΔSCF). Our own script subtracts the reference crystal's result", "program": "VASP 6.6.1, with our DFT code and pydefect 0.10.1 for a charged supercell's images", "known_error": "In our tests on 16 lines of oxides with a gap, 11 shifts were 0.4 to 1.5 eV above the measured ones, by 1.1 on average, and the others, which were Ti's and those of the narrow-gap Bi₂O₂Se, were up to 0.8 below them."}, "notes": ["The hole leaves the supercell charged. The screening part includes a correction of +0.18 eV for its periodic images, with the electrons' permittivity of 9.6 to 9.8 that our DFT code gives in r²SCAN.", "Counted from the valence band's top, as the known error's measurements of such crystals are too, a shift tells as much of that top as of the atom's charge. Counted from the Fermi level, as most spectra are, the line would lie higher by up to that top's real distance from the conduction band. The top is r²SCAN's, whose error differs between kinds of state, so a small shift between two crystals with unlike tops may be the functional's.", "The sites of O are numbered as the structure lists them, and a value without a site is the mean over its atoms.", "A positive shift is a higher binding energy than the reference's. The initial-state part is from the level's depth in the ground state, and the screening part is positive where the hole is screened less well than in the reference. Satellites, vibrations and surfaces are left out.", "The level's depth is from the crystal's own cell, and the screening part from two runs of the supercell with the same settings, with the hole and without. There the hole's atom is a species of its own, and the others may have softer PAW files.", "The reference was calculated at its measured structure."], "values": {"binding_energy_from_the_valence_band_top_eV": 530.17, "binding_energy_shift_eV": 0.17, "initial_state_part_eV": -0.73, "screening_part_eV": 0.9, "binding_energy_from_the_valence_band_top_by_site_eV": {"O1": 530.34, "O2": 530.04, "O3": 530.25, "O4": 530.06}, "binding_energy_shift_by_site_eV": {"O1": 0.34, "O2": 0.04, "O3": 0.25, "O4": 0.06}, "initial_state_part_by_site_eV": {"O1": -0.56, "O2": -0.89, "O3": -0.64, "O4": -0.84}, "screening_part_by_site_eV": {"O1": 0.9, "O2": 0.93, "O3": 0.89, "O4": 0.9}, "counted_from": "the valence band's top", "reference_counted_from": "the Fermi level"}, "structure": {"origin_choice": 2, "cell": {"a": 13.728, "c": 5.99}, "sites": [["Nb", "16f", 0.114, 0.1245, 0.4736], ["Nb", "16f", 0.1251, 0.3845, 0.2205], ["O", "16f", 0.0127, 0.3743, 0.9899], ["O", "16f", 0.0258, 0.3757, 0.5031], ["O", "16f", 0.125, 0.0129, 0.2573], ["O", "16f", 0.125, 0.0239, 0.7486]], "relaxed_in": "r²SCAN", "starting_structure": "a measured one from the Crystallography Open Database"}, "ground_state": {"method": "r²SCAN", "program": "our DFT code", "energy_above_hull_meV_per_atom": 0, "magnetic_order": "none"}, "notes_on_the_results": {"notes": ["The remaining notes are on the crystal's structure and ground state.", "At its size, the gap in r²SCAN is typically 20 to 40% too narrow, by our tests, and can be under half the real one."]}, "run_times": {"this_property": ["Our DFT code, r²SCAN DFPT permittivity and Born charges with their ground state (48 atoms, 81 k-points, 81-point k-mesh for the density and further k-points of its own for the field's response): 63 s on 16 vCPUs (AMD EPYC).", "pydefect, image-charge correction: 1 s on 4 vCPUs (AMD EPYC).", "Its runs, timed or not, include those on its reference."]}}